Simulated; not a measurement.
{"formula": "PbCdCl4", "space_group": "C2/m", "property": "spin–orbit splittings at the band edges", "method": {"name": "r²SCAN with spin–orbit coupling", "program": "dft", "known_error": "In our tests on 11 semiconductors with no atom heavier than tellurium, r²SCAN's split-off energies were typically 5% under the measured ones (in Carrier and Wei, arXiv:cond-mat/0403409), while its gaps are usually too narrow, and its spin splittings have had only one test against measurement (Sakano et al., arXiv:1205.3005)."}, "notes": ["The bands, and so the gap, were made self-consistent with spin–orbit coupling, with no atom moved.", "The crystal has an inversion, which with time reversal keeps every level twofold, so no band's spins are split.", "Coordinates of k are in the reciprocal axes of the conventional cell.", "The remaining notes are on the crystal's structure and ground state.", "Without spin–orbit coupling, the gap in r²SCAN+rVV10 of a halide of Tl or Pb is typically about 10% too narrow.", "With spin–orbit coupling a gap in r²SCAN+rVV10 is usually too narrow, so it needn't be nearer the real one than the gap without."], "structure": {"cell": {"a": 11.502, "b": 4.033, "c": 7.223, "beta": 102.9}, "sites": [["Pb", "2a", 0, 0, 0], ["Cd", "2d", 0, 0.5, 0.5], ["Cl", "4i", 0.1235, 0, 0.3967], ["Cl", "4i", 0.3667, 0, 0.1515]], "relaxed_in": "r²SCAN+rVV10", "starting_structure": "a calculated one from the Alexandria database"}, "values": {"r²SCAN_gap_without_the_coupling_eV": 3.89, "r²SCAN_gap_with_the_coupling_eV": 3.45, "valence_top_at": "zone-boundary point k = (0, 0, 0.5)", "conduction_bottom_at": "near k = (0.33, 0, 0)", "valence_spin_splitting_meV": 0, "valence_spin_splitting_coefficient_α_eV_Å": 0, "conduction_spin_splitting_meV": 0, "conduction_spin_splitting_coefficient_α_eV_Å": 0}, "ground_state": {"method": "r²SCAN+rVV10", "program": "dft", "energy_above_hull_meV_per_atom": 59, "magnetic_order": "none"}, "notes_on_the_results": {"notes": ["Without the coupling, neither edge is a threefold level that lies clear of the other bands, so no split-off energy is given."]}, "run_times": {"this_property": ["r²SCAN single point, 2 runs (6 atoms): 10 s (60 k-points) and 14 s (225 k-points) on 4 vCPUs (Intel Xeon).", "r²SCAN single point with band energies, 3 runs (6 atoms, 60 k-points): from 11 s (bands at 25 k-points) to 25 s (bands at 118 k-points) on 4 vCPUs (Intel Xeon), summing to 48 s.", "r²SCAN+SOC single point with band energies (6 atoms, 60 k-points, with a search for the band edges over many further k-points): 6 s on 16 vCPUs (AMD EPYC).", "Together these used 6.4 vCPU-minutes."]}}